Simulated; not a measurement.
{"formula": "CaC2", "space_group": "Immm", "property": "band gap", "method": {"name": "HSE06, without phonons or spin–orbit coupling, but for the values that name the coupling", "program": "dft", "known_error": "In our tests on 150 semiconductors to which it gave 1 to 4 eV, HSE06 missed the measured gap by 0.3 eV on average, and was up to about 1 eV too narrow in ionic ones."}, "values": {"band_gap_eV": 3.78, "gap_type": "direct", "valence_top_at": "Γ", "conduction_bottom_at": "Γ", "least_direct_gap_eV": 3.78, "band_gap_with_spin_orbit_eV": 3.78}, "structure": {"cell": {"a": 3.779, "b": 4.87, "c": 5.33}, "sites": [["Ca", "2a", 0, 0, 0], ["C", "4h", 0, 0.1282, 0.5]], "relaxed_in": "r²SCAN", "starting_structure": "a calculated one from the Materials Project"}, "ground_state": {"method": "r²SCAN", "program": "dft", "energy_above_hull_meV_per_atom": 97, "band_gap_eV": 2.75, "magnetic_order": "none"}, "notes_on_the_results": {"notes": ["Spin–orbit coupling doesn't change the gap in r²SCAN on this structure, and so is taken not to change HSE06's.", "The remaining notes are on the crystal's structure and ground state.", "Another structure of this formula, one from the Materials Project in space group C2/c, lies 7 meV per atom below the crystal."]}, "run_times": {"this_property": ["HSE06 single point with band energies, 2 runs (3 atoms, 192 k-points): 5 s (bands at 1 k-point) and 7 s (bands at 3 k-points) on 16 vCPUs (AMD EPYC).", "r²SCAN+SOC single point with band energies (3 atoms, 192 k-points, with a search for the band edges over many further k-points): 8 s on 4 vCPUs (AMD EPYC).", "Together these used 3.7 vCPU-minutes.", "Of these, the runs added for a study of the band edges with spin–orbit coupling (methods run: r²SCAN+SOC) used 32 vCPU-seconds.", "A calculation may also rest on runs that weren't added for it."]}}